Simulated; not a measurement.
{"material": "amorphous Ta₀.₈B₀.₂O₂.₃ on Si₃Ge", "family": "amorphous insulators on silicon, germanium and other cubic channels", "design": {"channel": "Si3Ge", "host": "Ta", "guest": "B", "share": 0.2, "nitrogen": 0}, "what": "one cell of amorphous Ta₀.₈B₀.₂O₂.₃", "formula": "Ta24B6O69", "method": "Quenched from the melt with the learned potential PET-MAD, which also gave the vibrations, and relaxed with its cell in r²SCAN (our DFT code). The gap with vibrations is from one snapshot, so its difference from the gap at rest is noisy. A gap is at Γ. It passes over one filled level for every 20 anions, and up to as many empty ones that are spread over fewer than ten atoms. The optical permittivity is from r²SCAN in VASP.", "check_against_measurements": {"summary": "This method failed its check, against internal photoemission from one group on 12 channels and photoemission from seven groups on silicon. Between channels, a change in the insulator's conduction edge over the channel's valence edge was 0.68 eV off (root mean square), where 0.5 was allowed and predicting no change gives 0.70. A change of insulator was 0.69 eV off for electrons, against 0.64, and 0.87 for holes, against 0.92. Without silica, both were about twice as far off as predicting no change. Against internal photoemission, the conduction edges of insulators other than silica lay 0.5 eV too low on silicon, on average, and 0.5 eV too high on germanium. Barriers for holes were 0.7 eV too high on average, and Al₂O₃'s and HfO₂'s on silicon 0.9 to 2.3 eV too high. Nine of the alloy channels weren't compared, SiGe among them. The channel's gap, which the barrier for electrons subtracts, is unchecked, as are the density, the permittivity and the bonds.", "properties": {}}, "caveats": ["By our own rule, a cell is partly crystallised if its cations' strongest Bragg peak is over half a perfect crystal's. Glassy ones have 0.15 to 0.4 of it, and some lie between.", "The hybrid's gaps of these glasses can miss those of real films by about 2 eV either way. Silica's is 9.9 eV against a measured 8.9 (Afanas'ev and Stesmans, 2000)."], "quench_ps": 13.8, "partly_crystallised": false, "density_g_cm3": 5.896, "optical_permittivity_zz": 3.502, "gap_ev": {"r2scan": 4.166, "hse06": 5.238, "dielectric_dependent_pbe0": 6.342, "dielectric_dependent_pbe0_with_vibrations": 5.985}, "cations": {"B": {"anions_around": 3.0, "median_bond_angstrom": 1.367}, "Ta": {"anions_around": 5.417, "median_bond_angstrom": 1.932}}, "largest_force_left_ev_angstrom": 0.038, "structure_from_learned_potential": {"lattice_angstrom": [[11.554, 0.0, 0.0], [0.0, 11.554, 0.0], [0.0, 0.0, 11.554]], "sites_fractional": [["B", 0.2614, 0.768, 0.2253], ["O", 0.7712, 0.0814, 0.2011], ["O", 0.6404, 0.392, 0.9652], ["O", 0.7761, 0.5534, 0.543], ["Ta", 0.5762, 0.1078, 0.672], ["Ta", 0.9106, 0.1437, 0.2687], ["Ta", 0.9269, 0.8051, 0.1127], ["Ta", 0.6514, 0.3823, 0.7977], ["O", 0.8659, 0.6947, 0.9929], ["O", 0.2179, 0.1449, 0.6231], ["O", 0.2298, 0.7437, 0.3357], ["Ta", 0.4404, 0.2042, 0.1981], ["O", 0.7113, 0.5528, 0.2714], ["O", 0.2654, 0.8767, 0.1806], ["O", 0.2871, 0.3787, 0.7268], ["Ta", 0.7619, 0.4014, 0.2668], ["Ta", 0.5279, 0.9021, 0.8989], ["O", 0.1134, 0.2862, 0.965], ["B", 0.5839, 0.6449, 0.8527], ["O", 0.0709, 0.122, 0.2852], ["O", 0.5989, 0.7619, 0.8513], ["O", 0.3101, 0.2948, 0.9116], ["O", 0.2143, 0.974, 0.3801], ["O", 0.4171, 0.1094, 0.7293], ["O", 0.9533, 0.8865, 0.6263], ["B", 0.4359, 0.5142, 0.9359], ["O", 0.3515, 0.504, 0.017], ["O", 0.4949, 0.277, 0.0597], ["Ta", 0.2665, 0.8498, 0.4621], ["Ta", 0.5845, 0.8429, 0.4926], ["B", 0.2045, 0.2396, 0.9101], ["O", 0.9644, 0.9053, 0.9747], ["O", 0.8794, 0.4317, 0.1497], ["O", 0.5423, 0.0896, 0.2262], ["Ta", 0.1683, 0.0099, 0.2092], ["Ta", 0.0101, 0.7315, 0.6107], ["O", 0.5419, 0.9732, 0.5838], ["Ta", 0.2081, 0.5729, 0.0612], ["O", 0.8713, 0.2818, 0.3349], ["O", 0.8998, 0.4984, 0.3699], ["Ta", 0.9909, 0.6254, 0.9189], ["O", 0.4494, 0.3066, 0.3194], ["O", 0.947, 0.219, 0.1172], ["O", 0.4249, 0.8309, 0.4363], ["O", 0.4431, 0.4359, 0.8454], ["O", 0.0652, 0.3157, 0.7117], ["Ta", 0.8091, 0.647, 0.3763], ["O", 0.6633, 0.3277, 0.1586], ["O", 0.1956, 0.1358, 0.8551], ["O", 0.1383, 0.9412, 0.7998], ["O", 0.5911, 0.2389, 0.7845], ["O", 0.1334, 0.0475, 0.0515], ["Ta", 0.959, 0.4363, 0.5112], ["O", 0.0288, 0.907, 0.1975], ["O", 0.9556, 0.4661, 0.9333], ["Ta", 0.0542, 0.0225, 0.9108], ["Ta", 0.5152, 0.3527, 0.4724], ["O", 0.6094, 0.0077, 0.8205], ["O", 0.9193, 0.7214, 0.476], ["O", 0.7471, 0.0965, 0.6462], ["O", 0.985, 0.6981, 0.7744], ["O", 0.2897, 0.6783, 0.1532], ["O", 0.162, 0.5889, 0.9072], ["O", 0.2986, 0.1305, 0.1925], ["O", 0.0099, 0.5562, 0.6021], ["O", 0.5974, 0.4156, 0.6355], ["Ta", 0.2142, 0.3013, 0.6001], ["O", 0.7753, 0.8712, 0.1218], ["Ta", 0.9988, 0.3642, 0.0611], ["B", 0.6009, 0.3332, 0.0583], ["O", 0.158, 0.7553, 0.5581], ["Ta", 0.2792, 0.0243, 0.7358], ["O", 0.0642, 0.6856, 0.0685], ["Ta", 0.9291, 0.2368, 0.7174], ["O", 0.6611, 0.696, 0.4341], ["O", 0.2939, 0.9242, 0.6128], ["O", 0.3764, 0.9252, 0.8526], ["Ta", 0.622, 0.5809, 0.581], ["O", 0.1014, 0.3587, 0.4883], ["O", 0.9685, 0.1192, 0.6155], ["Ta", 0.6581, 0.9639, 0.1887], ["O", 0.6599, 0.3553, 0.394], ["O", 0.6371, 0.5714, 0.7747], ["O", 0.8787, 0.7203, 0.2505], ["O", 0.8037, 0.3381, 0.7888], ["O", 0.9478, 0.133, 0.8508], ["O", 0.5586, 0.7303, 0.616], ["O", 0.5104, 0.5217, 0.4764], ["B", 0.3454, 0.3658, 0.8266], ["O", 0.1234, 0.4515, 0.1317], ["O", 0.7403, 0.8915, 0.53], ["Ta", 0.8565, 0.0033, 0.559], ["O", 0.8687, 0.327, 0.5805], ["O", 0.509, 0.6062, 0.9372], ["O", 0.5479, 0.2099, 0.5477], ["O", 0.6256, 0.8926, 0.3258], ["O", 0.8806, 0.0435, 0.4046], ["O", 0.3468, 0.333, 0.5142], ["O", 0.5543, 0.9308, 0.0569]]}, "structure_after_r2scan": {"lattice_angstrom": [[11.359, 0.081, 0.022], [0.081, 11.739, 0.25], [0.022, 0.25, 11.648]], "sites_fractional": [["B", 0.268, 0.7603, 0.236], ["O", 0.7711, 0.0771, 0.1889], ["O", 0.6244, 0.3909, 0.9602], ["O", 0.7809, 0.5449, 0.5434], ["Ta", 0.5823, 0.1059, 0.6747], ["Ta", 0.9031, 0.1443, 0.2607], ["Ta", 0.931, 0.8017, 0.1111], ["Ta", 0.646, 0.3779, 0.7956], ["O", 0.8638, 0.6992, 0.9916], ["O", 0.2204, 0.1546, 0.6269], ["O", 0.2505, 0.7379, 0.3497], ["Ta", 0.4352, 0.1997, 0.2096], ["O", 0.7126, 0.5598, 0.2741], ["O", 0.2707, 0.8687, 0.188], ["O", 0.2655, 0.3926, 0.7267], ["Ta", 0.7614, 0.4089, 0.2632], ["Ta", 0.5349, 0.8964, 0.8994], ["O", 0.1103, 0.2864, 0.9594], ["B", 0.5858, 0.6473, 0.8411], ["O", 0.0635, 0.1109, 0.2769], ["O", 0.6074, 0.7612, 0.8428], ["O", 0.3095, 0.2982, 0.9041], ["O", 0.2004, 0.9604, 0.3827], ["O", 0.4221, 0.1067, 0.7289], ["O", 0.972, 0.8821, 0.6086], ["B", 0.4304, 0.5214, 0.9243], ["O", 0.352, 0.51, 0.0122], ["O", 0.4851, 0.2826, 0.074], ["Ta", 0.2701, 0.847, 0.4699], ["Ta", 0.5931, 0.8475, 0.4974], ["B", 0.2044, 0.2403, 0.9064], ["O", 0.9676, 0.906, 0.976], ["O", 0.8845, 0.438, 0.1491], ["O", 0.5424, 0.0856, 0.2245], ["Ta", 0.1684, 0.0003, 0.2106], ["Ta", 0.0167, 0.7237, 0.6094], ["O", 0.552, 0.9784, 0.5848], ["Ta", 0.2071, 0.5751, 0.0633], ["O", 0.8624, 0.2785, 0.3245], ["O", 0.9026, 0.4932, 0.3732], ["Ta", 0.9874, 0.6289, 0.9162], ["O", 0.4487, 0.2916, 0.3331], ["O", 0.9406, 0.226, 0.1123], ["O", 0.4315, 0.8485, 0.4411], ["O", 0.4299, 0.4492, 0.8335], ["O", 0.0501, 0.3094, 0.7048], ["Ta", 0.8157, 0.6433, 0.3762], ["O", 0.6587, 0.3465, 0.1566], ["O", 0.1992, 0.1372, 0.8572], ["O", 0.1411, 0.9458, 0.8033], ["O", 0.5903, 0.2361, 0.7847], ["O", 0.1344, 0.0442, 0.0538], ["Ta", 0.9484, 0.4391, 0.5238], ["O", 0.0319, 0.8972, 0.1961], ["O", 0.9496, 0.4728, 0.9293], ["Ta", 0.0569, 0.0248, 0.9129], ["Ta", 0.5161, 0.3559, 0.4758], ["O", 0.6157, 0.0054, 0.8224], ["O", 0.9279, 0.7141, 0.4738], ["O", 0.7594, 0.0977, 0.6517], ["O", 0.9764, 0.7029, 0.7713], ["O", 0.2812, 0.6692, 0.1659], ["O", 0.1607, 0.5987, 0.9086], ["O", 0.2948, 0.1224, 0.2015], ["O", 0.0098, 0.5517, 0.6143], ["O", 0.5962, 0.4164, 0.6352], ["Ta", 0.208, 0.31, 0.6019], ["O", 0.7776, 0.8675, 0.1262], ["Ta", 0.998, 0.3676, 0.0547], ["B", 0.5898, 0.3405, 0.0609], ["O", 0.1722, 0.7423, 0.568], ["Ta", 0.2798, 0.0273, 0.7336], ["O", 0.0626, 0.6831, 0.0676], ["Ta", 0.9172, 0.2236, 0.71], ["O", 0.6707, 0.7002, 0.4411], ["O", 0.291, 0.932, 0.6129], ["O", 0.3832, 0.9235, 0.8504], ["Ta", 0.6221, 0.5816, 0.5788], ["O", 0.0953, 0.3667, 0.489], ["O", 0.9784, 0.1108, 0.6154], ["Ta", 0.6579, 0.9604, 0.1873], ["O", 0.6586, 0.3642, 0.3924], ["O", 0.6373, 0.5715, 0.7671], ["O", 0.8881, 0.7132, 0.2498], ["O", 0.8007, 0.3336, 0.7884], ["O", 0.9428, 0.1292, 0.851], ["O", 0.5547, 0.7287, 0.6122], ["O", 0.512, 0.5254, 0.4757], ["B", 0.3332, 0.3777, 0.8213], ["O", 0.1267, 0.4461, 0.1246], ["O", 0.7485, 0.8893, 0.5451], ["Ta", 0.8664, 0.0023, 0.5574], ["O", 0.8581, 0.318, 0.5741], ["O", 0.5046, 0.611, 0.9226], ["O", 0.5561, 0.2155, 0.5532], ["O", 0.636, 0.8945, 0.331], ["O", 0.872, 0.0481, 0.4039], ["O", 0.3466, 0.3443, 0.5218], ["O", 0.5562, 0.924, 0.0572]]}, "run_times": ["r²SCAN and HSE06 on the channel's crystal in our DFT code (8 atoms): 120 s on 16 vCPUs (Intel Xeon).", "melt, quench and vibrations of the glass with PET-MAD, 6 runs (99 atoms): 1,955 to 2,280 s each on 4 vCPUs (AMD EPYC).", "r²SCAN relaxation of the glass in our DFT code, 6 runs (99 atoms): 195 to 463 s each on 16 vCPUs (AMD EPYC).", "levels of the glass in our DFT code, once with HSE06 and twice with dielectric-dependent PBE0, 6 runs (99 atoms): 195 to 840 s each on 16 vCPUs (AMD EPYC, Intel Xeon).", "melt and quench of the insulator on the channel with PET-MAD, 10 runs (216 atoms): 594 to 1,890 s each on 16 vCPUs (AMD EPYC, Intel Xeon).", "r²SCAN relaxation of the stack in our DFT code, 10 runs (216 atoms): 143 to 432 s each on 16 vCPUs (AMD EPYC, Intel Xeon)."]}